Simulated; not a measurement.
{"formula": "CsRb3K2Bi2", "space_group": "P3m1", "property": "band gap", "method": {"name": "HSE06, without phonons or spin–orbit coupling, but for the values that name the coupling", "program": "dft", "known_error": "In our tests on 27 semiconductors to which it gave under 1 eV, HSE06 missed the measured gap by 0.2 eV on average."}, "notes": ["The change that spin–orbit coupling makes to the gap is from HSE06 made self-consistent with it.", "In our tests on 16 gaps under 4 eV, HSE06 with the coupling was 0.2 eV narrower than measured on average, and it can be 1 eV narrower in an ionic crystal."], "caution": "Some of these results are doubtful; see the notes after them.", "values": {"band_gap_eV": 0.42, "gap_type": "indirect", "valence_top_at": "M", "conduction_bottom_at": "Γ", "least_direct_gap_eV": 0.49, "least_direct_gap_at": "Γ", "band_gap_with_spin_orbit_eV": 0.0}, "structure": {"cell": {"a": 6.244, "c": 11.581}, "sites": [["Cs", "1a", 0, 0, 0], ["Rb", "1a", 0, 0, 0.3314], ["Rb", "1b", "1/3", "2/3", 0.4973], ["Rb", "1b", "1/3", "2/3", 0.8295], ["K", "1c", "2/3", "1/3", 0.1719], ["K", "1c", "2/3", "1/3", 0.6565], ["Bi", "1a", 0, 0, 0.6601], ["Bi", "1b", "1/3", "2/3", 0.1685]], "relaxed_in": "r²SCAN+rVV10", "starting_structure": "a calculated one from the Open Quantum Materials Database"}, "ground_state": {"method": "r²SCAN+rVV10", "program": "dft", "energy_above_hull_meV_per_atom": 19, "band_gap_eV": 0.27, "band_gap_with_spin_orbit_eV": 0.0, "magnetic_order": "none"}, "notes_on_the_results": {"notes": ["With the coupling, any gap is under 0.05 eV.", "The remaining notes are on the crystal's structure and ground state.", "Spin–orbit coupling takes the ground state's density of states at the Fermi level from 0.00 to 0.24 per eV per atom."]}, "run_times": {"this_property": ["HSE06 single point with band energies, 6 runs (8 atoms): from 21 s (18 k-points, bands at 2 k-points) to 73 s (75 k-points, bands at 5 k-points) on 16 vCPUs, summing to 4.3 min.", "HSE06+SOC single point (8 atoms, 36 k-points): 3.4 min on 16 vCPUs (Intel Xeon).", "Together these used 2.0 vCPU-hours."]}}